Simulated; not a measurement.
{"formula": "Ca2V3O8", "space_group": "P6_3", "property": "electric field gradients and quadrupole couplings", "method": {"name": "r²SCAN+U (U = 1 eV on V)", "program": "dft", "known_error": "In our tests on 74 crystals, none a known magnet or with a U, 83 quadrupole couplings lay typically 10% from the measured ones, but small ones can be far off, and in four salts with nearly degenerate d orbitals Fe's Mössbauer splittings were mostly 1.6 to 3 times too large."}, "notes": ["The gradients are for atoms at rest. Vzz is the tensor's principal value of largest size. A coupling is the size of eQVzz/h, for the isotope's tabulated quadrupole moment Q (Stone, IAEA, INDC(NDS)-0833, 2021). A site's number counts its element's sites in the structure's order.", "The remaining notes are on the crystal's structure and ground state.", "r²SCAN+U can choose the wrong magnetic order, or give one to a crystal that really has none.", "A U can give moments to a compound with one d electron that really has none, as it does the metal SrVO₃, and VO₂, whose ions really pair."], "caution": "Some of these results are doubtful; see the notes after them.", "structure": {"cell": {"a": 5.962, "c": 10.506}, "sites": [["Ca", "2b", "1/3", "2/3", 0], ["Ca", "2b", "1/3", "2/3", 0.4158], ["V", "6c", 0.1484, 0.3265, 0.6904], ["O", "2a", 0, 0, 0.091], ["O", "2b", "1/3", "2/3", 0.7876], ["O", "6c", 0.0429, 0.5347, 0.589], ["O", "6c", 0.137, 0.8284, 0.2832]], "relaxed_in": "r²SCAN+U (U = 1 eV on V)", "starting_structure": "a calculated one from the Alexandria database"}, "values": {"sites": {"Ca1": {"Vzz_1e21_V_per_m2": -1.97, "asymmetry": 0.01, "isotope": "43Ca", "quadrupole_coupling_size_MHz": 1.94, "highest_NQR_line_MHz": 0.416}, "Ca2": {"Vzz_1e21_V_per_m2": -4.18, "asymmetry": 0.0, "isotope": "43Ca", "quadrupole_coupling_size_MHz": 4.13, "highest_NQR_line_MHz": 0.884}, "V": {"Vzz_1e21_V_per_m2": 1.84, "asymmetry": 0.67, "isotope": "51V", "quadrupole_coupling_size_MHz": 2.31, "highest_NQR_line_MHz": 0.472}, "O1": {"Vzz_1e21_V_per_m2": -2.36, "asymmetry": 0.05, "isotope": "17O", "quadrupole_coupling_size_MHz": 1.46, "highest_NQR_line_MHz": 0.437}, "O2": {"Vzz_1e21_V_per_m2": -2.38, "asymmetry": 0.03, "isotope": "17O", "quadrupole_coupling_size_MHz": 1.47, "highest_NQR_line_MHz": 0.442}, "O3": {"Vzz_1e21_V_per_m2": 3.79, "asymmetry": 0.9, "isotope": "17O", "quadrupole_coupling_size_MHz": 2.35, "highest_NQR_line_MHz": 0.631}, "O4": {"Vzz_1e21_V_per_m2": 3.05, "asymmetry": 0.21, "isotope": "17O", "quadrupole_coupling_size_MHz": 1.89, "highest_NQR_line_MHz": 0.562}}}, "ground_state": {"method": "r²SCAN+U", "program": "dft", "energy_above_hull_meV_per_atom": 129, "magnetic_order": "antiferromagnetic"}, "notes_on_the_results": {"notes": ["By Löwdin's projections, V's d orbitals hold 3.16 electrons, and dxy + dx²−y² − (dxz + dyz)/2 − dz² is +0.29, with z along the axis of Vzz. These counts move charge from anions to cations, so they compare only between sites with like neighbours, and to about 0.03 electron. A positive imbalance makes Vzz more positive, but uneven p orbitals, which aren't counted, often outweigh it.", "The gradients are those of the magnetic state, whose order, uneven filling of the orbitals or slight distortion can give a site a gradient or an asymmetry that the structure's symmetry forbids. Where it makes a site's atoms differ, the largest is given. Vzz runs from +1.68 to +1.84 at V. An NQR line leaves out the hyperfine field of that order, which would split it.", "Where the asymmetry is near 1, Vzz's sign and axis say little.", "The remaining notes are on the crystal's structure and ground state.", "Another structure of this formula, one from the Materials Project in space group C2/m, lies 106 meV per atom below the crystal.", "The electrons with a U may settle in several states, and this is the lowest that a search found in this cell."]}, "run_times": {"this_property": ["r²SCAN+U single point with electric field gradients (52 atoms, 96 k-points, spin-polarised): 8.3 min on 16 vCPUs (AMD EPYC).", "r²SCAN+U single point (52 atoms, 96 k-points, spin-polarised): 7.2 min on 16 vCPUs (AMD EPYC).", "Together these used 4.1 vCPU-hours."]}}